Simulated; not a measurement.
{"formula": "Y3Ag", "space_group": "P4/mmm", "property": "plasma frequency and Fermi velocity", "method": {"name": "r²SCAN", "program": "The DFT code and BoltzTraP2 26.3.1", "known_error": "In our tests on 28 metals, its plasma frequencies missed the measured ones by 13% in the median and were mostly too high, most of all in the magnets Fe and FeSn, at 1.7 and 2.6 times the measured."}, "notes": ["BoltzTraP2 interpolated the bands from 420 irreducible k-points. The sums over the Fermi surface are at 300 K, without spin–orbit coupling. The plasma frequency is Drude's, unscreened. All electrons are taken to have one mean free path λ, which isn't calculated. Correlations that make electrons heavier are left out.", "These are the figures of the magnetic order that is given, and can change much with that order.", "The remaining notes are on the crystal's structure and ground state.", "r²SCAN can give a metal moments that are too large, or that the real one lacks, and can choose the wrong order."], "caution": "The crystal's structure or ground state is in some doubt; see the notes after the results.", "values": {"plasma_frequency_eV": 3.0, "rms_fermi_velocity_1e5_m_per_s": 3.29, "resistivity_times_mean_free_path_1e-16_ohm_m2": 22.0, "lowest_plasma_frequency_eV": 2.12, "highest_plasma_frequency_eV": 3.35, "resistivity_times_mean_free_path_along_best_axis_1e-16_ohm_m2": 18.2, "resistivity_times_mean_free_path_along_worst_axis_1e-16_ohm_m2": 37.7, "spin_polarisation_of_current_percent": -20}, "structure": {"cell": {"a": 3.639, "c": 8.754}, "sites": [["Y", "1a", 0, 0, 0], ["Y", "2h", 0.5, 0.5, 0.2943], ["Ag", "1b", 0, 0, 0.5]], "relaxed_in": "r²SCAN", "starting_structure": "a calculated one from the Alexandria database"}, "ground_state": {"method": "r²SCAN", "program": "dft", "energy_above_hull_meV_per_atom": 49, "magnetic_order": "ferromagnetic", "kind_of_order_is_decided_in_this_method": false}, "notes_on_the_results": {"notes": ["The plasma frequency is 3.35 eV in the ab plane and 2.12 along c, with a root mean square of 3.00.", "The resistivity times λ is 18.2 × 10⁻¹⁶ Ω m² in the ab plane and 37.7 along c, with a harmonic mean of 22.0.", "The mean plasma frequency is 1.90 eV for the majority spin and 2.32 eV for the minority spin, which add in squares. In these sums the two spins have 0.67 and 0.25 states per eV and atom, with root-mean-square velocities of 2.44 and 4.92 × 10⁵ m/s. With one relaxation time, the current's spin polarisation is 20%, in favour of the minority spin.", "The remaining notes are on the crystal's structure and ground state.", "The magnetic order is undecided, since the lowest states are too close to rank with confidence."]}, "run_times": {"this_property": ["r²SCAN single point with band energies, 5 runs (4 atoms, 2,048 k-points, spin-polarised): from 18 s (bands at 320 k-points) to 23 s (bands at 420 k-points) on 16 vCPUs (AMD EPYC), summing to 1.7 min.", "BoltzTraP2, band interpolation and Boltzmann transport, 3 runs (4 atoms): from 5 s (9 bands, 75 irreducible k-points) to 7 s (10 bands, 168 irreducible k-points) on 4 vCPUs (AMD EPYC), summing to 18 s.", "Together these used 28 vCPU-minutes."]}}